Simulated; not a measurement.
{"material": "amorphous Zr₄₉Al₄₀Ta₁₁ oxide", "family": "amorphous high-κ oxides", "design": {"base": "Zr", "second": "Al", "second_percent": 40, "third": "Ta", "third_percent": 11, "fourth": null, "fourth_percent": 0, "nitrogen": 0}, "nominal_atomic_percent": {"Al": 14.01, "O": 64.97, "Ta": 3.85, "Zr": 17.16}, "method": "One cell of this glass, which learned potentials quenched from the melt and DFT then relaxed. One cell's values scatter about the glass's. Springs kept the hot anions from pairing. So fast a quench leaves more disorder than a real glass has, and the composition may really crystallise or unmix. VASP then calculated the cells in r²SCAN+rVV10 at one k-point, without spin. A cell counts as relaxed if no force is over 0.15 eV/Å. A learned potential proposes how the ions follow a strain or a field, and directions in which it slides are pinned. That can leave one cell's modulus a fifth too high. The moduli are Voigt's averages, an upper bound. Neighbours are counted within 1.32 times the cation's usual distance to its three nearest anions, and their means are over the cations. The mean bond length averages each kind of bond's median. The formation energy is from the elements' crystals and molecules, whose runs had their own cutoff and k-meshes, with no correction. The electrons' responses are plain r²SCAN's. The spectrum is of independent electrons on a finer mesh, with the empty bands raised by HSE06's shift. Tauc's line is fitted where α is 30,000 to 200,000 per cm, and no gap is given where it ends well below the cells' lowest transitions. The index is at 633 nm, from ε∞ in a finite field, with that spectrum's dispersion.", "check_against_measurements": {"summary": "Against measurements on dense films and bulk glasses of oxides and oxynitrides, this method's mean error, and its root-mean-square error in a change, were: density 1% low and 5% (45 cases); Young's modulus 18% low and 21% (29 cases); index 1% high and 3% (34 cases); dielectric constant κ 3% low and 37% (76 cases); Tauc gap 13% low and 23% (31 cases, and 1 with no value). Over amorphous materials of all sorts, they were 1% high and 2% for 50 bond lengths, and 1% high and 13% for 53 coordination numbers. No formation energy or thermal conductivity was compared.", "properties": {"density": {"bar": "met", "least_change_taken_as_resolved": "12%"}, "Young's modulus": {"bar": "missed, with an error in a change of 21% (23% among films), against a bar of 11% and 64% for predicting no change", "least_change_taken_as_resolved": "26%"}, "refractive index": {"bar": "missed, with an error in a change of 4.1% among films, against a bar of 3.5% and 19% for predicting no change", "least_change_taken_as_resolved": "7%"}, "dielectric constant κ": {"bar": "missed, with an error in a change of 37% (45% among films), against a bar of 15% and 90% for predicting no change", "least_change_taken_as_resolved": "57%"}, "Tauc gap": {"bar": "missed, with an error in a change of 23%, against a bar of 9% and 39% for predicting no change", "least_change_taken_as_resolved": "26%"}, "mean bond length": {"bar": "missed, with an error in a change of 2.7% among films, against a bar of 2% and 22% for predicting no change", "least_change_taken_as_resolved": "4%"}, "mean coordination number": {"bar": "missed, with an error in a change of 13% (15% among films), against a bar of 10% and 69% for predicting no change", "least_change_taken_as_resolved": "17%"}}}, "known_limit": "In the comparison with measurements, five of nine films with much La or Zr had a calculated κ of 1.6 to 1.8 times the measured one, though two of LaLuO₃ had a third too little. So a rise in κ that comes from adding either may not be real.", "atoms_in_the_cell": {"Al": 14, "O": 65, "Ta": 4, "Zr": 17}, "density_g_per_cm3": 5.109, "youngs_modulus_gpa": 156.558, "mean_coordination": 5.686, "mean_bond_length_angstrom": 2.018, "formation_energy_ev_per_atom": -3.418, "bulk_modulus_gpa": 143.291, "shear_modulus_gpa": 59.396, "failures": [], "structure_from_the_learned_potential": {"cubic_cell_side_angstrom": 10.633, "positions_angstrom": {"Al": [[5.451, 10.092, 7.165], [8.829, 4.931, 1.653], [6.601, 6.24, 3.492], [6.69, 1.793, 8.338], [2.991, 6.798, 7.354], [1.201, 5.983, 2.098], [6.845, 4.15, 10.152], [5.2, 7.504, 5.793], [6.488, 0.755, 4.53], [5.059, 6.179, 8.967], [8.855, 1.937, 2.992], [8.59, 2.794, 5.668], [1.682, 4.488, 6.521], [9.921, 0.334, 7.524]], "O": [[1.896, 1.286, 3.144], [10.212, 9.715, 6.114], [2.811, 5.689, 5.701], [0.914, 10.44, 8.165], [7.665, 10.066, 4.783], [8.489, 9.858, 7.875], [1.949, 0.917, 5.862], [4.193, 7.181, 1.172], [5.668, 0.786, 6.082], [7.441, 2.504, 9.774], [2.69, 1.832, 9.656], [6.31, 8.678, 6.609], [9.139, 3.158, 1.688], [5.323, 9.534, 0.31], [2.781, 5.668, 3.022], [1.804, 3.452, 4.947], [5.245, 5.135, 3.303], [3.163, 10.021, 2.141], [2.365, 3.146, 7.489], [6.478, 6.369, 5.254], [10.247, 0.697, 3.534], [10.177, 6.073, 1.378], [6.248, 10.629, 8.715], [4.806, 3.707, 6.023], [1.594, 7.78, 1.739], [3.986, 4.915, 9.832], [8.773, 7.858, 4.467], [7.584, 2.117, 4.321], [6.29, 7.347, 9.455], [2.724, 10.046, 10.035], [9.066, 7.106, 6.801], [6.352, 4.862, 8.635], [8.01, 0.563, 2.259], [4.947, 2.098, 8.416], [9.919, 1.298, 9.087], [0.494, 10.132, 0.6], [1.695, 9.119, 4.479], [9.959, 1.697, 6.287], [5.375, 0.089, 3.273], [8.402, 4.814, 10.578], [6.698, 7.882, 2.698], [1.991, 5.493, 8.104], [0.552, 6.271, 3.852], [8.219, 4.536, 5.725], [4.12, 2.016, 4.448], [0.698, 2.389, 0.209], [3.736, 10.482, 7.496], [4.858, 6.249, 7.154], [5.962, 4.531, 0.916], [0.03, 4.433, 9.208], [4.433, 7.766, 4.033], [1.295, 7.67, 7.092], [8.174, 5.518, 3.151], [9.198, 7.576, 9.391], [1.029, 7.476, 9.809], [0.067, 5.183, 6.449], [7.434, 2.67, 7.051], [8.288, 8.907, 0.713], [10.088, 8.794, 2.516], [9.87, 3.112, 4.248], [3.523, 8.179, 6.239], [3.648, 7.414, 8.943], [4.628, 1.478, 0.967], [1.976, 5.005, 0.754], [3.566, 3.249, 2.363]], "Ta": [[3.823, 1.282, 2.675], [8.53, 8.857, 6.101], [1.108, 0.728, 9.897], [0.673, 1.884, 4.712]], "Zr": [[2.452, 7.211, 4.378], [3.777, 1.911, 6.66], [4.423, 0.56, 9.885], [9.477, 5.964, 4.938], [2.79, 8.108, 10.578], [9.517, 3.04, 10.205], [4.969, 8.836, 2.192], [8.235, 9.351, 2.824], [4.129, 5.059, 1.33], [3.754, 4.129, 4.227], [2.105, 3.981, 9.589], [1.095, 9.962, 2.686], [10.593, 6.454, 8.206], [6.403, 4.706, 6.638], [1.936, 9.571, 6.562], [10.181, 7.977, 0.542], [7.408, 8.835, 9.569]]}}, "structure_relaxed_by_dft": {"cubic_cell_side_angstrom": 10.627, "positions_angstrom": {"Al": [[5.44, 10.082, 7.158], [8.818, 4.926, 1.651], [6.595, 6.238, 3.489], [6.693, 1.784, 8.329], [2.987, 6.801, 7.351], [1.202, 5.97, 2.099], [6.842, 4.136, 10.149], [5.198, 7.499, 5.786], [6.485, 0.755, 4.529], [5.052, 6.163, 8.958], [8.843, 1.933, 2.986], [8.584, 2.801, 5.666], [1.673, 4.492, 6.514], [9.918, 0.335, 7.512]], "O": [[1.904, 1.275, 3.162], [10.207, 9.715, 6.113], [2.806, 5.688, 5.702], [0.904, 10.409, 8.164], [7.658, 10.064, 4.783], [8.478, 9.877, 7.867], [1.93, 0.93, 5.88], [4.188, 7.176, 1.168], [5.669, 0.787, 6.083], [7.444, 2.494, 9.765], [2.688, 1.824, 9.62], [6.309, 8.672, 6.609], [9.133, 3.155, 1.691], [5.334, 9.519, 0.303], [2.779, 5.66, 3.024], [1.802, 3.456, 4.945], [5.24, 5.137, 3.299], [3.17, 10.014, 2.127], [2.366, 3.158, 7.482], [6.482, 6.373, 5.25], [10.24, 0.71, 3.511], [10.172, 6.063, 1.378], [6.234, 10.617, 8.705], [4.806, 3.712, 6.018], [1.599, 7.769, 1.746], [3.983, 4.9, 9.82], [8.776, 7.865, 4.463], [7.578, 2.117, 4.319], [6.279, 7.328, 9.452], [2.732, 10.04, 10.014], [9.059, 7.105, 6.797], [6.343, 4.847, 8.635], [7.988, 0.563, 2.251], [4.95, 2.095, 8.408], [9.938, 1.314, 9.064], [0.504, 10.11, 0.596], [1.699, 9.122, 4.47], [9.948, 1.701, 6.283], [5.369, 0.092, 3.277], [8.402, 4.808, 10.564], [6.694, 7.874, 2.704], [1.984, 5.498, 8.099], [0.553, 6.269, 3.848], [8.214, 4.54, 5.718], [4.11, 2.013, 4.458], [0.703, 2.38, 0.222], [3.727, 10.474, 7.483], [4.852, 6.243, 7.144], [5.967, 4.537, 0.919], [0.034, 4.432, 9.2], [4.431, 7.751, 4.028], [1.294, 7.666, 7.08], [8.17, 5.522, 3.149], [9.186, 7.591, 9.381], [1.024, 7.472, 9.805], [0.059, 5.177, 6.449], [7.425, 2.672, 7.044], [8.276, 8.884, 0.73], [10.093, 8.788, 2.518], [9.861, 3.12, 4.25], [3.523, 8.173, 6.229], [3.644, 7.403, 8.941], [4.64, 1.474, 0.968], [1.982, 5.011, 0.75], [3.572, 3.245, 2.37]], "Ta": [[3.832, 1.279, 2.678], [8.512, 8.851, 6.108], [1.109, 0.717, 9.887], [0.668, 1.888, 4.709]], "Zr": [[2.442, 7.208, 4.379], [3.773, 1.911, 6.658], [4.425, 0.564, 9.879], [9.467, 5.967, 4.934], [2.778, 8.105, 10.573], [9.523, 3.04, 10.198], [4.971, 8.817, 2.187], [8.238, 9.347, 2.825], [4.124, 5.059, 1.333], [3.757, 4.129, 4.232], [2.108, 3.973, 9.57], [1.105, 9.953, 2.68], [10.577, 6.45, 8.214], [6.403, 4.707, 6.638], [1.927, 9.568, 6.554], [10.167, 7.966, 0.549], [7.384, 8.83, 9.579]]}}, "run_times": ["melt and quench on the learned potential PET-MAD-S 1.6 (with VASP's single points, to correct its pressure), 6 runs (100 to 102 atoms): 6,458 to 7,736 s each on 4 vCPUs (AMD EPYC).", "r²SCAN+rVV10 relaxation in VASP, 6 runs (100 to 102 atoms): 340 to 613 s each on 16 vCPUs (AMD EPYC).", "r²SCAN response to a field in VASP, 4 runs (100 atoms): 1,298 to 2,532 s each on 16 vCPUs (AMD EPYC, Intel Xeon).", "r²SCAN+rVV10 force constants in VASP, 4 runs (100 atoms): 421 to 765 s each on 16 vCPUs (AMD EPYC, Intel Xeon).", "r²SCAN+rVV10 elastic constants in VASP, 5 runs (100 atoms): 633 to 1,520 s each on 16 vCPUs (AMD EPYC, Intel Xeon).", "HSE06 levels in VASP, 4 runs (100 atoms): 234 to 280 s each on 16 vCPUs (AMD EPYC).", "r²SCAN optical spectrum in VASP, 4 runs (100 atoms): 680 to 1,077 s each on 16 vCPUs (AMD EPYC).", "r²SCAN+rVV10 elastic constants in VASP, with no result: 881 s on 16 vCPUs (AMD EPYC)."]}